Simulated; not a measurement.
{"molecule": "InH2(OiPr)", "what": "The cross section and rate for the ionisation of dihydrido(isopropoxo)indium by electrons, with its polarisability, in the gas", "formula": "C3H9InO", "ligands": {"OiPr": "isopropoxo"}, "about": "Each species is calculated as one molecule in vacuum, in its lowest form found. Molecules are chosen to fill series, and some have never been made.", "series": ["The ions of MH2(OiPr), in the gas", "The ions of In(OiPr)X2, in the gas", "The ions of InH2X, in the gas", "The ions of InHₙ(OiPr), in the gas", "The ions of InH₃₋ₙ(OiPr)ₙ, in the gas"], "method": {"structure": "The lowest form found of the neutral, a singlet, from starts that the learned potential OrbMol-v2 proposed. It was relaxed in ωB97X-D3(BJ), in PySCF.", "cross_section": "The binary-encounter-Bethe (BEB) model of Kim and Rudd (Phys. Rev. A 50, 3954), a formula with no fitted constant, on the binding and kinetic energies of Hartree–Fock orbitals from PySCF 2.15.1. Those are in def2-TZVP. The level with the largest share (97%) of the orbital that ωB97X-D3(BJ)'s ion lacks is moved to ωB97M-V's vertical ionisation energy, as is any that lies above that, and the others keep Hartree–Fock's energies, which are often too deep. The rates depend strongly on those levels, so they're rougher than the peak. It's the total over all the ions that a collision gives, but leaves out excitation followed by autoionisation. Orbitals of like energies are listed together. Atoms beyond Ne have that basis uncontracted, and SBKJC core potentials, after Huo and Kim (Chem. Phys. Lett. 319, 576). Ionisation from those cores is left out.", "on_G₀W₀'s_levels": "The same sum, on ωB97X-D3(BJ)'s orbitals in that basis, with their binding energies from PySCF's G₀W₀ (density-fitted, by analytic continuation), and with no level moved. Each estimates a band of the photoelectron spectrum, without spin–orbit coupling, though beyond about 20 eV a real band often breaks up into satellites. Levels that DFT puts deeper than 40 eV only keep DFT's energies, and are marked so. A level's make-up is Löwdin's, in the free atoms' orbitals.", "dipole_and_polarisability": "ωB97M-V without its VV10 term, in PySCF, with all electrons in x2c-TZVPPall and diffuse functions. The polarisability is the electronic part alone, from the dipole in small static fields."}, "checks_against_measurements": ["On 13 measured peak cross sections of main-group molecules (etchants, CO2 and halides of Si, Ga, Ge and Sn), BEB on Hartree–Fock's levels is off by a mean of 1.54 Å² (20.6%), and it misses the limits that were set beforehand (20% in values, 50% in their differences, and 85% of those with the right sign). Its mean signed error is -9.8%, and its largest is 3.71 Å². Its differences between related molecules are 38% off, and 10 of the 11 that are clearly not zero have the right sign. On those 13, BEB on G₀W₀'s levels is off by 22.7%, and misses the limits too. On 7 more (alcohols, oxides of nitrogen and C2H2), which are too few to judge, the two are off by 12.5% and 20.6%, or 16.1% and 19.5% with a rough value for SiMe4.", "The rates, and the cross sections away from the peak, aren't checked.", "On 240 measured photoelectron bands up to 20 eV, of 50 small closed-shell molecules with no metal (matched in order), G₀W₀ is off by a mean of 0.24 eV (1.6%) and at most 1.0 eV, which passes the limit of 3% that was set beforehand. On 58 measured first bands of closed shells, many with heavy atoms, G₀W₀ is off by a mean of 0.15 eV (1.3%) and at most 0.5 eV, which passes the limit of 3% that was set beforehand. Radicals' aren't checked.", "On 16 measured polarisabilities (of hydrides, halides, three metallocenes and OsO4), ωB97M-V is off by a mean of 0.31 Å³ (3.6%), which passes the limit of 6% that was set beforehand, as do its trends. It had no case like this one, so this counts as unchecked."], "vertical_ionisation_energy_eV": {"ωB97M-V": 9.32, "PBE0-D3(BJ)": 9.16, "r²SCAN-D4": 9.13, "B2GP-PLYP-D3(BJ)": 9.42, "CCSD(T)": 9.47}, "Hartree–Fock_orbitals_[binding_eV,kinetic_eV,electrons]": [[11.0, 51.2, 4, "moved to the ionisation energy"], [11.5, 21.0, 2], [13.2, 32.9, 4], [13.8, 39.4, 2], [14.3, 27.1, 2], [14.7, 25.0, 2], [15.7, 34.0, 2], [16.1, 31.4, 2], [17.6, 32.9, 2], [20.9, 39.5, 2], [25.0, 35.1, 2], [27.1, 71.0, 2], [28.1, 120.2, 8], [28.5, 94.6, 2], [35.1, 68.2, 2], [97.6, 89.6, 6], [144.8, 59.7, 2], [305.4, 436.0, 6], [558.0, 794.5, 2]], "BEB_cross_section_Å²": {"10 eV": 0.153, "12 eV": 0.685, "15 eV": 2.04, "20 eV": 5.2, "30 eV": 9.71, "50 eV": 13.7, "70 eV": 14.7, "100 eV": 14.5, "200 eV": 11.8, "500 eV": 7.14, "1000 eV": 4.39}, "its_peak": {"eV": 78, "Å²": 14.8}, "BEB_rate_coefficient_for_Maxwellian_electrons_m³_per_s": {"kT = 2 eV": {"value": 3.8e-16, "with_the_methods'_highest_and_lowest_ionisation_energies": [3.5e-16, 4.2e-16]}, "kT = 3 eV": {"value": 3e-15, "with_the_methods'_highest_and_lowest_ionisation_energies": [2.8e-15, 3.1e-15]}, "kT = 5 eV": {"value": 1.9e-14, "with_the_methods'_highest_and_lowest_ionisation_energies": [1.9e-14, 2e-14]}, "kT = 10 eV": {"value": 9.9e-14, "with_the_methods'_highest_and_lowest_ionisation_energies": [9.8e-14, 1e-13]}}, "on_G₀W₀'s_levels": {"G₀W₀_levels_[binding_eV,kinetic_eV,electrons,make-up]": [[9.6, 56.6, 2, "68% O 2p, 20% C 2p"], [9.9, 53.0, 2, "61% O 2p, 22% H 1s"], [11.1, 22.3, 2, "64% H 1s, 23% In 5p"], [12.4, 34.8, 2, "39% H 1s, 31% C 2p"], [12.5, 33.8, 2, "59% C 2p, 31% H 1s"], [12.8, 39.3, 2, "42% C 2p, 29% O 2p"], [13.6, 27.6, 2, "59% C 2p, 38% H 1s"], [14.1, 25.5, 2, "39% H 1s, 24% C 2p"], [14.5, 32.9, 2, "63% C 2p"], [15.1, 30.4, 2, "57% C 2p, 23% H 1s"], [16.3, 32.6, 2, "38% C 2p, 25% O 2p"], [18.8, 40.9, 2, "28% H 1s, 26% C 2p"], [22.2, 36.0, 2, "48% C 2s, 33% H 1s"], [23.7, 82.1, 2, "45% In 4d, 23% C 2s"], [24.8, 119.2, 8, "98% In 4d"], [24.9, 80.2, 2, "52% In 4d, 26% C 2s"], [29.6, 68.0, 2, "60% O 2s"], [85.3, 89.9, 6, "100% In 4p", "DFT's"], [128.5, 60.5, 2, "99% In 4s", "DFT's"], [279.5, 435.5, 6, "99% C 1s", "DFT's"], [521.8, 793.9, 2, "100% O 1s", "DFT's"]], "BEB_cross_section_Å²": {"10 eV": 0.0438, "12 eV": 0.559, "15 eV": 2.21, "20 eV": 5.72, "30 eV": 10.7, "50 eV": 14.9, "70 eV": 15.9, "100 eV": 15.6, "200 eV": 12.7, "500 eV": 7.67, "1000 eV": 4.71}, "its_peak": {"eV": 76, "Å²": 16.0}, "BEB_rate_coefficient_for_Maxwellian_electrons_m³_per_s": {"kT = 2 eV": 3.5e-16, "kT = 3 eV": 3e-15, "kT = 5 eV": 2e-14, "kT = 10 eV": 1.1e-13}, "agreement": "Its first level, at 9.63 eV, is 3% above ωB97M-V's vertical ionisation energy. Its peak is 8% above that on Hartree–Fock's levels, and its rate at kT = 3 eV is 2% above theirs."}, "in_ωB97M-V": {"dipole_moment_D": 1.56, "mean_polarisability_Å³": 12.1}, "atoms_in_ωB97X-D3(BJ)_Å": "In 0.000 0.000 0.000; H -0.925 -0.188 1.429; H -0.148 -0.581 -1.594; C 1.813 3.268 1.361; C 1.909 1.751 1.498; C 3.302 1.307 1.937; O 1.598 1.144 0.255; H 2.055 3.773 2.310; H 0.796 3.566 1.060; H 2.514 3.619 0.587; H 1.185 1.432 2.278; H 4.044 1.607 1.181; H 3.581 1.758 2.903; H 3.343 0.211 2.040", "run_times": ["ωB97X-D3(BJ) relaxations of a neutral species, with its vibrations, and its single points in four functionals and with spin–orbit coupling, and its ions at that structure, its Hartree–Fock orbitals and its dipole in small fields, in PySCF (14 atoms): 333 s on 8 vCPUs (AMD EPYC).", "ωB97X-D3(BJ) single points of a neutral and its cation, with the neutral's Hartree–Fock orbitals and G0W0 levels, in PySCF (14 atoms): 57 s on 4 vCPUs (Intel Xeon)."]}